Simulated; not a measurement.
{"formula": "RbPuSnI6", "space_group": "P312", "property": "relaxed structure and formation energy", "method": {"name": "r²SCAN+U (U = 1 eV on Pu)", "program": "dft", "known_error": "On 18 oxides and halides of Np and Pu in our tests, each left out of the fit of its elements' energies, it missed measured formation enthalpies by 0.04 eV per atom on average, but, partly against estimated enthalpies, it put some halides 0.05 to 0.27 too low."}, "notes": ["A learned potential took the relaxation's first steps, and DFT finished it. No distortion of lower symmetry was looked for, except any that an order of spins or orbitals brings, so the crystal may be unstable against one.", "The values with spin–orbit coupling rest on a further run, with no atom moved and the spins started along c. All the others leave it out.", "The hull is built from a list of measured and predicted phases of these elements, in the same method. Most of those were relaxed by a learned potential and then loosely by DFT, which in a few left the potential's cell as it was.", "The energies of the metals with a U, and of O₂, F₂ and Cl₂, each have a shift that is fitted to measured formation enthalpies.", "The density takes Pu's mass number as 244.", "The formation energy is relative to bcc Rb, Pu's fitted energy, grey Sn and solid I₂.", "Our list of phases has no other structure of this formula, so none was compared.", "The moments on plutonium are the spins alone, without the orbital moment, which opposes the spin and is usually as large or larger. The real moments on plutonium, and their order, may be quite different, or they may vanish. With five 5f electrons plutonium's real moment is about 1 μB at most, and with six it is zero, so a larger spin here doesn't mean a larger real moment.", "Plutonium has no stable isotope, so this crystal is radioactive.", "The formation energy isn't corrected for spin–orbit coupling.", "In our tests on NpO₂ and PuO₂, the gap in r²SCAN+U was 0.9 to 1.4 eV too narrow (against the measured gaps in McCleskey et al., J. Appl. Phys. 113, 013515, 2013).", "r²SCAN+U can choose the wrong magnetic order, or give one to a crystal that really has none."], "caution": "Some of these results are doubtful; see the notes after them.", "structure": {"cell": {"a": 8.139, "c": 7.871}, "sites": [["Rb", "1a", 0, 0, 0], ["Pu", "1d", "1/3", "2/3", 0.5], ["Sn", "1f", "2/3", "1/3", 0.5], ["I", "6l", 0.0061, 0.3725, 0.2698]], "relaxed_in": "r²SCAN+U (U = 1 eV on Pu)", "before_relaxation": {"source": "a calculated one from the Alexandria database", "space_group": "P312", "cell": {"a": 8.143, "c": 8.071}, "sites": [["Rb", "1a", 0, 0, 0], ["Pu", "1d", "1/3", "2/3", 0.5], ["Sn", "1f", "2/3", "1/3", 0.5], ["I", "6l", 0.0083, 0.3763, 0.2732]]}}, "values": {"formation_energy_eV_per_atom": -1.227, "energy_above_hull_meV_per_atom": 10, "band_gap_eV": 1.47, "gap_is_direct": true, "least_direct_gap_eV": 1.47, "density_g_per_cm3": 4.45, "volume_Å3_per_atom": 50.16, "magnetic_order": "ferromagnetic", "kind_of_order_is_decided_in_this_method": false, "net_moment_μB_per_formula_unit": 5.0, "band_gap_with_spin_orbit_eV": 1.48, "dimensions_of_bonding": 3, "is_polar": false, "nearest_neighbours_Å": {"Pu–I": 3.12, "Sn–I": 3.18, "Rb–I": 3.68}, "neighbours": {"Rb": "6 I at 3.68 Å [RbI₆ octahedron]", "Pu": "6 I at 3.12 Å [PuI₆ octahedron, angles 85 to 97°]", "Sn": "6 I at 3.18 Å [SnI₆ octahedron, angles 83 to 97°]", "I": "1 Pu at 3.12 Å, 1 Sn at 3.18 Å and 1 Rb at 3.68 Å"}, "lowest_mixture_of_other_formulas": [{"formula": "Rb2PuI5", "space_group": "Pnma", "share_of_atoms": 0.444, "formation_energy_eV_per_atom": -1.639, "structure_is_by_analogy": true}, {"formula": "SnI2", "space_group": "P6_3mc", "share_of_atoms": 0.333, "formation_energy_eV_per_atom": -0.533, "structure_is_by_analogy": true}, {"formula": "PuI3", "space_group": "R-3", "share_of_atoms": 0.222, "formation_energy_eV_per_atom": -1.49, "structure_is_from": "Alexandria"}], "energy_above_that_mixture_meV_per_atom": 10}, "notes_on_the_results": {"notes": ["Another state ties with parallel spins, which are shown by convention.", "Through its 6 I, Pu shares edges with 3 Sn. Through its 6 I, Sn shares edges with 3 Pu. That count leaves out Rb.", "The magnetic order is undecided, since the lowest states are too close to rank with confidence. The spins lie 7.9 Å or more apart and hardly couple, so they would be paramagnetic at all but the lowest temperatures.", "The gap depends on the order: in r²SCAN+U and on the same k-points, another state, with opposed spins and no net moment, has a gap that is 0.05 eV wider.", "An order of the f orbitals strains the crystal by up to 0.2% and shifts atoms by up to 0.03 Å, which is averaged out in the structure that is given.", "Occupations of the f shells' natural orbitals, out of 1 for each spin, with U = 1 eV on Pu: Pu, majority 1.00 × 4, 0.99, 0.08 × 2 and minority 0.04 × 2, 0.03, 0.01 × 3, 0.00. These 5f orbitals are found without spin–orbit coupling, which would mix them, so the real states are combinations of them.", "The electrons with a U may settle in several states, and this is the lowest that a search found in this cell. The orbitals with a U have less symmetry than the starting structure, and the atoms were free to follow.", "The band gap is direct, at a point near k = (0.46, −0.23, 0.33). Both edges of the gap belong to the majority spin. The conduction bands are as low at A, to within 0.01 eV. Here k is in the reciprocal axes of the conventional cell."]}, "run_times": {"relaxation_and_ground_state": ["The learned potential PET-OMat, first guess at the structure, which DFT may not use (9 atoms): 10 s on 4 vCPUs (AMD EPYC).", "r²SCAN+U single point, 15 runs (spin-polarised): from 38 s (9 atoms, 12 k-points, light settings) to 7.0 min (9 atoms, 3×3×3 k-mesh) on 4 vCPUs, summing to 19 min.", "r²SCAN+U single point, 2 runs (18 atoms, 12 k-points, spin-polarised, light settings): 27 to 36 s each on 16 vCPUs (Intel Xeon).", "r²SCAN+U search for the lowest filling of the orbitals, 3 runs (9 atoms, spin-polarised, light settings): from 38 s to 2.5 min (both of those: 6 k-points) on 4 vCPUs, summing to 5.0 min.", "r²SCAN+U relaxation (9 atoms, 3×3×3 k-mesh, spin-polarised, 8 steps): 12 min on 4 vCPUs (Intel Xeon).", "r²SCAN+U relaxation, 5 runs (spin-polarised): from 84 s (9 atoms, 3×3×3 k-mesh, 3 steps) to 19 min (18 atoms, 48 k-points, 2 steps) on 16 vCPUs, summing to 38 min.", "r²SCAN+U single point with band energies, 3 runs (9 atoms, 96 k-points, spin-polarised): from 86 s (bands at 30 k-points) to 3.0 min (bands at 69 k-points) on 16 vCPUs (Intel Xeon), summing to 6.7 min.", "r²SCAN+U single point with band energies (9 atoms, 16 k-points, bands at 19 k-points, spin-polarised): 2.7 min on 4 vCPUs (Intel Xeon).", "r²SCAN+U+SOC single point with band energies (9 atoms, 16 k-points, bands at 19 k-points): 4.4 min on 16 vCPUs (Intel Xeon).", "Together these used 16 vCPU-hours."]}}